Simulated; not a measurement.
{"formula": "Bi2MnTe4", "space_group": "R-3m", "property": "the elastic constants, and the bulk, shear and Young's moduli", "method": {"name": "small strains, starting from the crystal as relaxed in r²SCAN+D4", "program": "our DFT code", "run_in": "r²SCAN+D4", "as_run": ["Our DFT code strained the relaxed crystal, in r²SCAN+D4."], "by_quantity": ["bulk modulus: r²SCAN+D4, Hill's mean"], "in_general": "The cell is strained slightly along each independent direction, its atoms are relaxed, and the elastic constants are read from the stresses, in the ground state's own method and magnetic order. The moduli are Hill's means for a dense polycrystal at 0 K. They say how a perfect crystal gives at first, and nothing of when it yields or breaks. Our DFT code, VASP or ABINIT gives the forces and stresses, and our own scripts fit the constants to them. Outside our DFT code they also relax the atoms, and they correct VASP's stress for its cutoff."}, "notes": ["Our DFT code strained the relaxed crystal, in r²SCAN+D4."], "structure": {"cell": {"a": 4.317, "c": 41.935}, "sites": [["Bi", "6c", 0, 0, 0.4213], ["Mn", "3a", 0, 0, 0], ["Te", "6c", 0, 0, 0.1292], ["Te", "6c", 0, 0, 0.2964]], "relaxed_in": "r²SCAN+D4", "starting_structure": "a measured one from the Crystallography Open Database"}, "values": {"bulk_modulus_in_GPa": 30, "shear_modulus_in_GPa": 17, "Young's_modulus_in_GPa": 44}, "notes_on_the_results": {"notes": ["Elastic constants in GPa (atoms relaxed under strains of about 1%, x along a and y in the plane of a and b): C₁₁ = 68.8, C₁₂ = 22.7, C₁₃ = 17.3, C₃₃ = 34.1, C₄₄ = 15.8, C₁₄ = 5.3.", "A polycrystal, by Hill's mean: bulk modulus 29.8 GPa, shear modulus 17.4 GPa, Young's modulus 43.8 GPa, Poisson's ratio 0.26.", "A scan of these strained cells with the program dftd4 found no sharp step in D4."]}, "run_times": {"this_calculation": ["Our DFT code, r²SCAN+D4 relaxation in a fixed cell for the elastic constants, 5 runs (14 atoms, 49 k-points, spin-polarised): from 19 s (3 steps) to 1.7 min (5 steps) on 16 vCPUs, summing to 6.0 min.", "dftd4, D4 dispersion coefficients under strain (14 atoms): 1 s on 4 vCPUs (AMD EPYC).", "Together these used 97 vCPU-minutes."]}}